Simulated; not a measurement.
{"formula": "CsRb2EuF6", "space_group": "C2/m", "property": "effective masses", "method": {"name": "r²SCAN without spin–orbit coupling or phonons, as the bare bands' conductivity masses, averaged over each edge's carriers at 300 K", "program": "The DFT code and BoltzTraP2 26.3.1"}, "notes": ["A carrier's mass is the harmonic mean over directions.", "The distance to the next band is the least at one k-point, among the states within 0.1 eV of the edge.", "A density-of-states mass is that of one band with both spins which would hold as many carriers.", "Spin–orbit coupling on its heavy atoms can change the masses markedly.", "The moments are held in their order, which a real crystal may have lost at 300 K. Another order, even of nearly the same energy, can halve or double a heavy mass.", "Values are capped at 50 mₑ. A heavier mass is only rough, and the interpolation's noise can make it far too light.", "Coordinates of k are in the reciprocal axes of the conventional cell.", "The remaining notes are on the crystal's structure and ground state.", "r²SCAN puts Eu's filled 4f levels too high, which narrows the gap of a compound of divalent Eu or closes it, and its volume can be 5% too small. It also binds trivalent Eu too weakly, by about 0.6 eV for each Eu atom beyond its usual error, in our test against measurement.", "Beside the open 4f shell of trivalent Ce, Eu or Yb, the gap in r²SCAN usually opens at the 4f levels, and was 4 to 8 times too narrow in our tests on five oxides.", "r²SCAN can choose the wrong magnetic order, or give one to a crystal that really has none."], "caution": "Some of these results are doubtful; see the notes after them.", "structure": {"cell": {"a": 11.667, "b": 6.849, "c": 6.877, "beta": 122.86}, "sites": [["Cs", "2a", 0, 0, 0], ["Rb", "4i", 0.2454, 0, 0.7168], ["Eu", "2d", 0, 0.5, 0.5], ["F", "4i", 0.2981, 0, 0.1631], ["F", "8j", 0.0819, 0.2717, 0.375]], "relaxed_in": "r²SCAN", "starting_structure": "a calculated one from the Alexandria database"}, "values": {"electron_mass_mₑ": "over 50", "electron_masses_by_direction_mₑ": {"at 4° from c": "over 50", "along b": "over 50", "at 4° from the normal to the bc plane": "over 50"}, "electron_density_of_states_mass_mₑ": 24, "effective_density_of_conduction_states_at_300_K_per_cm3": 2.9e+21, "conduction_bottom_at": "zone-boundary point k = (1, 0, −0.5)", "distance_to_the_next_conduction_band_of_its_spin_eV": 3.79, "distance_to_the_conduction_bottom_of_the_other_spin_eV": 3.73, "hole_mass_mₑ": "over 50", "hole_masses_by_direction_mₑ": {"at 3° from c": "over 50", "along b": "over 50", "at 3° from the normal to the bc plane": "over 50"}, "hole_density_of_states_mass_mₑ": 33, "effective_density_of_valence_states_at_300_K_per_cm3": 4.7e+21, "valence_top_at": "Γ", "distance_to_the_next_valence_band_of_its_spin_eV": 0.0, "distance_to_the_valence_top_of_the_other_spin_eV": 1.87}, "ground_state": {"method": "r²SCAN", "program": "dft", "energy_above_hull_meV_per_atom": 42, "magnetic_order": "ferromagnetic", "kind_of_order_is_decided_in_this_method": false}, "notes_on_the_results": {"notes": ["The conduction band comes within 0.02 eV of its bottom at a point near k = (0.5, 0, −0.4) too.", "Electrons, whose edge lies at the zone-boundary point k = (1, 0, −0.5): 350 mₑ at 4° from c, 360 along b and 2300 at 4° from the normal to the bc plane, with a harmonic mean of 490. Their band comes within 0.02 eV of that edge at a point near k = (0.5, 0, −0.4), where the gap counts as direct. Their density-of-states mass, that of one band with both spins which would hold as many carriers as all their valleys do, is 23.9 mₑ. At the edge's own wavevector, the next band of its spin lies 5.25 eV higher. Among the states within 0.1 eV of the edge, that vertical distance falls to about 3.79 eV. The other spin's edge lies about 3.73 eV higher.", "The valence band comes within 0.02 eV of its top at a point near k = (0.5, 0, −0.4) too.", "Holes, whose edge lies at Γ: 190 mₑ at 3° from c, 210 along b and 500 at 3° from the normal to the bc plane, with a harmonic mean of 250. Their band comes within 0.02 eV of that edge at a point near k = (0.5, 0, −0.4), where the gap counts as direct. Their density-of-states mass, that of one band with both spins which would hold as many carriers as all their valleys do, is 32.9 mₑ. At the edge's own wavevector, the next band of its spin lies 0.02 eV lower. Among the states within 0.1 eV of the edge, that vertical distance falls to zero. The other spin's edge lies about 1.87 eV lower.", "HSE06 puts the valence top at zone-boundary point k = (0.5, 0.5, −0.5), so the holes' masses may differ from these.", "The gap of these bands, 0.98 eV, is well under HSE06's, 5.22, so their edges may be other states than the real ones, or have other shapes.", "The remaining notes are on the crystal's structure and ground state.", "Its Eu has a moment of about 6 μB, which marks it as trivalent, or nearly so. The real trivalent ion has no moment in its ground state, since its orbital moment, which is left out here, cancels its spin. r²SCAN also puts its one empty majority-spin 4f level at or just above the Fermi level, which closes any real gap or makes it far too narrow.", "The magnetic order is undecided, since the lowest states are too close to rank with confidence."], "on_the_method": {"known_error": "We have no test on magnets or on bands as narrow as its electrons' and holes', whose masses depend strongly on the functional, and whose real carriers often hop as small polarons."}}, "run_times": {"this_property": ["r²SCAN single point with band energies, 4 runs (10 atoms, 180 k-points, spin-polarised): from 13 s (bands at 40 k-points) to 21 s (bands at 320 k-points) on 16 vCPUs, summing to 68 s.", "BoltzTraP2, band interpolation and Boltzmann transport (10 atoms, 4 bands, 68 irreducible k-points): 3 s on 4 vCPUs (Intel Xeon).", "Together these used 18 vCPU-minutes."]}}